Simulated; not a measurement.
{"material": "amorphous SiO₂/largely crystalline HfO₂ with an oxide layer of 50% Ba and 50% W", "family": "dipole layers between amorphous silica and largely crystalline hafnia", "design": {"dopant": "Ba", "codopant": "W", "share": 50}, "added_cations_1e14_per_cm2": {"Ba": 3.63, "W": 3.63}, "method": "Learned potentials made this structure. NEP89 quenched the two films, and PET-MAD relaxed them, and then, with every mass set to 25 u, melted the middle of the stack at 5000 K, held it at 3200 K for 4.5 ps, cooled it to 1400 K in 9 ps and then to 100 K, and relaxed it. r²SCAN at 500 eV (PAW, Γ point, dipole correction) then relaxed it for up to 12 steps, towards 0.12 eV/Å. Atoms tagged 0 stayed where the potentials put them, and those tagged 2 moved as one body. The undoped stacks' and crystalline oxides' values were calculated beforehand in the DFT code, with the same PAW files. A threshold shift is the vacuum step of a blank, which is the same stack with a layer of HfO₂, less this stack's.", "check_against_measurements": "This method missed its check: for six elements, differences between mean shifts were 0.32 V off, where 0.25 was allowed and predicting no change gives 0.44. That supports a large change's direction, and not its size. The other quantities are unchecked. No measured shift was compared for Ba. No measured shift was compared for W.", "limits": "There is no silicon channel, gate metal or fixed charge, and the layer was put at the interface by hand. The potentials have no explicit long-range electrostatics. PET-MAD's energies favour large dipoles more than r²SCAN's do, so it probably exaggerates differences between layers. The slab's free faces can set its gap. The melt's height is fixed by an assumed volume for each oxide, which the added thickness mostly repeats.", "note": "This is one small glass. Its step scatters from glass to glass by 0.6 to 1.2 V, depending on the layer, so only the mean of many is a prediction. A state's shares are as the DFT code divides it among the atoms, and another division would give other shares.", "zero_of_the_shifts": "The blank only adds HfO₂ to HfO₂, which should shift nothing, yet its vacuum step lies 0.26 ± 0.05 V from that of the stack with no layer, for an unknown cause. So the zero of these shifts is unsure by about that much, and those from the blank were mostly more negative than the measured ones.", "threshold_shift_of_all_cells_V": {"mean": -0.804, "standard_error": 0.086, "cells": 128, "mean_from_the_stack_with_no_layer": -0.54}, "r2SCAN": {"vacuum_step_hafnia_less_silica_eV": 0.702, "slab_gap_eV": 2.619, "highest_filled_state_shares": {"O": 0.96, "Si": 0.0, "Hf": 0.04, "Ba": 0.0, "W": 0.0}, "lowest_empty_state_shares": {"O": 0.39, "Si": 0.01, "Hf": 0.02, "Ba": 0.01, "W": 0.57}, "threshold_shift_V": -2.309, "largest_force_left_eV_per_angstrom": 0.39, "dopants": {"Ba": {"effective_coordination_number": 7.06, "oxygen_bond_angstrom": 2.822, "share_of_its_oxygens_on_Si": 0.46, "share_of_its_oxygens_on_Hf": 0.29}, "W": {"effective_coordination_number": 4.47, "oxygen_bond_angstrom": 1.835, "share_of_its_oxygens_on_Si": 0.11, "share_of_its_oxygens_on_Hf": 0.44}}, "Si_O_Si_bridges": 46, "oxygens_on_one_Si": 4, "O_O_bonds": 0}, "structure_from_the_learned_potentials": {"cell_angstrom": [10.5, 10.5, 30.0], "elements": "O O O Si O Si O Si O O O Si Si O Si O Si O O Si O O O Si Si O O O Si Si O Si O Si O Si O Si O Si O O Si O Si O O O O Si O O O O O O O O O O Si O Si O Si O O O O O Si O Hf Hf O Hf O O O O O O Hf O Hf Hf O Hf O Hf O O O O O Hf Hf Hf O O Hf O Hf O O O O Hf Hf O O O Hf O O O Hf O O Hf O O O Hf O O O O O O Hf O Hf O O O Hf O O Hf O O Hf O O Ba O O O W O O W O O O Ba O O O W O O Ba O W Ba O", "tags": "111010011010001111101001000000111001010101100100101101010011110010001110222112122122121111221112111212121121212122121122212221212111212212121221111111111111111111111111", "positions_angstrom": [[2.406, 6.363, 9.975], [3.512, 0.983, 11.628], [4.616, 0.006, 9.638], [3.048, 6.274, 8.377], [6.554, 7.229, 12.14], [3.704, 4.766, 5.912], [3.866, 1.414, 7.422], [3.465, 10.136, 10.681], [10.183, 6.388, 14.187], [5.513, 8.206, 5.297], [5.652, 5.971, 9.976], [8.765, 9.824, 6.23], [5.03, 0.634, 8.239], [2.208, 0.648, 5.473], [2.076, 7.421, 11.206], [6.036, 9.724, 12.129], [5.659, 7.276, 8.932], [8.484, 8.566, 11.261], [8.526, 1.413, 9.715], [8.962, 6.721, 6.421], [4.606, 5.628, 12.483], [8.94, 5.704, 7.701], [10.147, 10.12, 5.385], [4.342, 4.445, 13.638], [7.987, 1.631, 8.216], [7.657, 6.452, 5.45], [0.04, 3.918, 8.858], [5.44, 9.821, 7.347], [5.764, 9.775, 5.74], [8.961, 4.293, 8.497], [3.293, 8.629, 11.365], [6.852, 8.657, 11.335], [0.866, 1.593, 8.704], [3.611, 1.467, 5.822], [2.461, 5.691, 5.309], [5.917, 5.881, 11.579], [8.666, 0.412, 7.419], [9.207, 1.584, 11.148], [1.766, 6.825, 7.556], [0.88, 10.494, 8.885], [6.324, 6.992, 7.494], [7.906, 4.081, 9.77], [3.831, 2.569, 11.253], [6.371, 1.542, 8.289], [6.106, 6.777, 5.889], [9.76, 0.203, 11.837], [8.414, 3.063, 7.567], [5.112, 5.533, 5.486], [2.058, 10.214, 9.924], [1.471, 6.856, 5.947], [6.4, 8.424, 9.762], [10.069, 9.786, 9.489], [4.819, 0.511, 5.145], [3.664, 3.247, 12.711], [8.879, 8.308, 6.826], [5.418, 2.865, 10.739], [3.632, 4.993, 7.532], [3.628, 3.132, 5.499], [3.158, 5.134, 14.52], [0.079, 2.472, 11.064], [9.89, 9.239, 10.994], [6.896, 4.656, 11.985], [1.202, 9.896, 5.892], [1.726, 8.403, 5.412], [7.007, 3.396, 10.98], [1.096, 9.805, 7.496], [4.09, 7.516, 8.575], [7.354, 10.024, 5.413], [7.983, 2.394, 11.894], [2.551, 3.038, 10.244], [0.961, 2.845, 9.722], [10.402, 6.494, 5.679], [4.076, 9.492, 24.421], [9.333, 9.488, 24.433], [5.222, 0.739, 24.855], [2.287, 9.357, 20.665], [10.416, 9.496, 16.566], [0.296, 2.487, 23.036], [0.655, 1.372, 18.304], [5.548, 5.991, 23.036], [5.219, 4.242, 24.85], [1.948, 4.269, 21.13], [4.072, 5.989, 24.42], [8.078, 2.488, 22.85], [1.72, 5.825, 17.344], [1.414, 0.739, 23.318], [6.53, 4.176, 21.286], [2.809, 6.036, 20.716], [8.447, 8.092, 18.041], [0.586, 2.747, 16.73], [0.299, 9.489, 23.038], [8.074, 5.991, 22.849], [1.45, 7.677, 21.271], [6.657, 2.96, 19.079], [5.266, 1.499, 16.445], [1.408, 7.738, 23.314], [8.674, 2.655, 19.102], [6.656, 5.975, 20.374], [7.511, 5.535, 16.384], [2.782, 0.744, 24.794], [9.959, 7.081, 19.302], [10.476, 7.734, 24.848], [1.686, 2.62, 19.986], [5.218, 7.74, 24.851], [3.804, 2.384, 19.791], [6.488, 0.776, 21.156], [8.037, 0.74, 24.811], [4.727, 8.067, 18.294], [4.073, 2.489, 24.423], [6.768, 7.792, 21.159], [2.821, 5.986, 22.831], [1.258, 9.109, 19.007], [1.41, 4.237, 23.316], [2.827, 9.5, 22.833], [3.735, 10.42, 14.56], [5.554, 9.492, 23.041], [5.546, 2.503, 20.661], [9.216, 3.212, 17.322], [2.779, 4.241, 24.789], [9.33, 2.485, 24.433], [0.294, 5.986, 23.033], [9.407, 8.902, 20.094], [8.033, 7.74, 24.806], [6.664, 4.24, 23.332], [10.475, 4.236, 24.85], [3.741, 8.138, 20.035], [2.826, 2.487, 22.832], [1.642, 0.77, 21.001], [2.779, 7.741, 24.783], [6.107, 9.356, 18.997], [7.438, 9.621, 20.374], [0.334, 9.079, 14.002], [9.328, 5.986, 24.432], [1.66, 7.228, 15.5], [8.032, 4.239, 24.806], [8.082, 9.497, 22.85], [10.187, 10.13, 18.472], [10.48, 0.736, 24.853], [4.604, 5.52, 20.098], [6.668, 0.741, 23.335], [10.314, 2.142, 15.049], [5.553, 2.49, 23.042], [6.663, 7.74, 23.333], [8.53, 0.646, 19.164], [0.968, 4.627, 15.738], [8.297, 3.806, 14.628], [2.051, 6.642, 12.631], [8.574, 5.781, 19.714], [5.889, 8.046, 16.275], [3.817, 0.57, 16.209], [3.729, 9.665, 17.336], [1.322, 6.162, 19.297], [7.429, 7.25, 16.797], [0.638, 8.22, 11.212], [10.216, 3.061, 20.176], [6.269, 6.641, 18.401], [1.357, 1.104, 13.541], [5.551, 4.055, 14.565], [0.806, 4.125, 13.101], [3.558, 6.532, 17.482], [10.496, 8.089, 15.388], [2.432, 1.713, 16.155], [10.435, 6.831, 17.302], [4.96, 4.139, 17.351], [8.561, 7.883, 15.432], [1.281, 5.488, 14.027], [4.61, 8.119, 13.884], [1.892, 3.849, 18.06]]}, "structure_after_r2SCAN": {"cell_angstrom": [10.5, 10.5, 30.0], "elements": "O O O Si O Si O Si O O O Si Si O Si O Si O O Si O O O Si Si O O O Si Si O Si O Si O Si O Si O Si O O Si O Si O O O O Si O O O O O O O O O O Si O Si O Si O O O O O Si O Hf Hf O Hf O O O O O O Hf O Hf Hf O Hf O Hf O O O O O Hf Hf Hf O O Hf O Hf O O O O Hf Hf O O O Hf O O O Hf O O Hf O O O Hf O O O O O O Hf O Hf O O O Hf O O Hf O O Hf O O Ba O O O W O O W O O O Ba O O O W O O Ba O W Ba O", "tags": "111010011010001111101001000000111001010101100100101101010011110010001110222112122122121111221112111212121121212122121122212221212111212212121221111111111111111111111111", "positions_angstrom": [[2.393, 6.399, 9.96], [3.487, 1.06, 11.64], [4.606, 0.06, 9.637], [3.048, 6.274, 8.377], [6.443, 7.362, 12.161], [3.704, 4.766, 5.912], [3.866, 1.414, 7.422], [3.48, 10.207, 10.71], [10.1, 6.678, 14.053], [5.513, 8.206, 5.297], [5.663, 6.019, 9.973], [8.765, 9.824, 6.23], [5.03, 0.634, 8.239], [2.208, 0.648, 5.473], [2.069, 7.514, 11.153], [5.96, 9.888, 12.002], [5.662, 7.305, 8.933], [8.437, 8.634, 11.26], [8.526, 1.453, 9.709], [8.962, 6.721, 6.421], [4.528, 5.701, 12.408], [8.94, 5.704, 7.701], [10.147, 10.12, 5.385], [4.234, 4.582, 13.606], [7.987, 1.631, 8.216], [7.657, 6.452, 5.45], [0.04, 3.918, 8.858], [5.44, 9.821, 7.347], [5.764, 9.775, 5.74], [8.961, 4.293, 8.497], [3.298, 8.686, 11.331], [6.795, 8.759, 11.328], [0.875, 1.617, 8.69], [3.611, 1.467, 5.822], [2.461, 5.691, 5.309], [5.872, 5.991, 11.589], [8.666, 0.412, 7.419], [9.171, 1.648, 11.154], [1.766, 6.825, 7.556], [0.891, 10.517, 8.891], [6.324, 6.992, 7.494], [7.893, 4.131, 9.758], [3.804, 2.642, 11.277], [6.371, 1.542, 8.289], [6.106, 6.777, 5.889], [9.704, 0.267, 11.839], [8.414, 3.063, 7.567], [5.112, 5.533, 5.486], [2.077, 10.264, 9.92], [1.471, 6.856, 5.947], [6.399, 8.47, 9.734], [10.064, 9.85, 9.499], [4.819, 0.511, 5.145], [3.582, 3.335, 12.718], [8.879, 8.308, 6.826], [5.389, 2.966, 10.767], [3.632, 4.993, 7.532], [3.628, 3.132, 5.499], [3.078, 5.3, 14.488], [0.07, 2.497, 11.058], [9.855, 9.302, 11.01], [6.891, 4.783, 11.965], [1.202, 9.896, 5.892], [1.726, 8.403, 5.412], [6.98, 3.495, 10.988], [1.096, 9.805, 7.496], [4.09, 7.516, 8.575], [7.354, 10.024, 5.413], [7.96, 2.489, 11.874], [2.54, 3.088, 10.229], [0.961, 2.86, 9.727], [10.402, 6.494, 5.679], [3.578, 10.245, 24.321], [8.835, 10.24, 24.333], [4.724, 1.492, 24.755], [1.807, 10.112, 20.552], [10.4, 9.977, 16.333], [-0.202, 3.24, 22.936], [-0.08, 1.922, 18.147], [5.05, 6.744, 22.936], [4.721, 4.994, 24.75], [1.731, 5.088, 21.02], [3.574, 6.741, 24.32], [7.58, 3.24, 22.75], [1.697, 6.31, 17.201], [0.916, 1.492, 23.218], [6.053, 4.993, 21.178], [2.617, 6.886, 20.694], [8.498, 8.788, 17.853], [0.38, 3.193, 16.619], [-0.199, 10.242, 22.938], [7.576, 6.743, 22.749], [0.957, 8.346, 21.105], [6.658, 3.651, 19.028], [4.978, 1.863, 16.612], [0.91, 8.49, 23.214], [8.643, 3.14, 18.859], [6.74, 6.698, 20.419], [7.202, 6.142, 16.131], [2.284, 1.496, 24.693], [10.038, 7.835, 19.292], [9.978, 8.486, 24.748], [1.524, 3.454, 19.964], [4.72, 8.492, 24.751], [3.665, 3.22, 19.704], [6.122, 1.437, 21.078], [7.539, 1.492, 24.711], [4.58, 8.413, 18.524], [3.575, 3.241, 24.323], [6.426, 8.498, 21.124], [2.323, 6.738, 22.731], [0.787, 9.727, 18.882], [0.912, 4.99, 23.216], [2.329, 10.253, 22.733], [3.601, 10.67, 14.672], [5.056, 10.245, 22.941], [5.411, 3.214, 20.519], [9.031, 3.925, 17.096], [2.281, 4.993, 24.689], [8.832, 3.237, 24.332], [-0.204, 6.739, 22.932], [9.076, 9.571, 20.069], [7.535, 8.492, 24.706], [6.166, 4.992, 23.232], [9.977, 4.989, 24.75], [3.33, 8.977, 20.05], [2.328, 3.24, 22.732], [1.323, 1.537, 20.848], [2.281, 8.494, 24.683], [5.916, 9.825, 18.931], [7.144, 10.299, 20.368], [0.326, 9.306, 13.845], [8.83, 6.738, 24.332], [1.626, 7.532, 15.335], [7.534, 4.991, 24.706], [7.584, 10.25, 22.75], [9.621, 10.576, 18.237], [9.982, 1.489, 24.753], [4.471, 6.747, 19.924], [6.17, 1.493, 23.235], [10.154, 2.562, 14.942], [5.055, 3.242, 22.942], [6.165, 8.493, 23.233], [8.082, 1.181, 19.008], [0.871, 5.021, 15.675], [8.236, 4.315, 14.521], [2.084, 6.824, 12.604], [8.64, 6.613, 19.837], [5.869, 8.668, 16.202], [3.592, 0.85, 16.323], [3.49, 9.971, 17.455], [1.391, 6.871, 19.117], [7.305, 7.804, 16.763], [0.606, 8.261, 11.137], [10.027, 3.784, 20.025], [6.4, 7.19, 18.38], [1.25, 1.314, 13.623], [5.484, 4.234, 14.499], [0.699, 4.417, 13.005], [3.571, 6.99, 17.269], [10.412, 8.471, 15.332], [2.135, 1.923, 16.267], [10.43, 7.358, 17.17], [4.997, 4.59, 17.154], [8.536, 8.3, 15.339], [1.165, 5.773, 13.956], [4.267, 8.209, 14.08], [1.664, 4.33, 18.015]]}, "run_times": ["melt and quench of 2 cells with the learned potential PET-MAD, 64 runs (168 atoms): 2,217 to 6,016 s each on 4 vCPUs (AMD EPYC, Intel Xeon).", "r²SCAN relaxation, 128 runs (168 atoms): 144 to 1,282 s each on 16 vCPUs (AMD EPYC, Intel Xeon).", "HSE06 single point, 4 runs (168 atoms): 447 to 1,241 s each on 16 vCPUs (AMD EPYC, Intel Xeon)."]}